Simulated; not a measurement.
{"formula": "Ir3Si7", "space_group": "Im-3m", "property": "electric field gradients and quadrupole couplings", "method": {"name": "r²SCAN", "program": "dft", "known_error": "These runs use's own PAW data, which differ from the ground state's."}, "notes": ["The gradients are for atoms at rest. Vzz is the tensor's principal value of largest size. A coupling is the size of eQVzz/h, for the isotope's tabulated quadrupole moment Q (Stone, IAEA, INDC(NDS)-0833, 2021). A site's number counts its element's sites in the structure's order.", "Spin–orbit coupling is left out, which can move the gradients at and beside Ir. In our tests it moved some heavy elements' by next to nothing, and Bi's in Bi₂Se₃ by over half.", "The remaining notes are on the crystal's structure and ground state.", "In an intermetallic compound, boride, carbide or silicide of a transition metal, the gap in r²SCAN can be too wide as well as too narrow."], "values": {"sites": {"Ir": {"Vzz_1e21_V_per_m2": -1.03, "asymmetry": 0.0, "Vzz_axis": "along ⟨100⟩ (towards a neighbouring Ir)", "isotope": "191Ir", "quadrupole_coupling_size_MHz": 20.3, "highest_NQR_line_MHz": 10.1}, "Si1": {"Vzz_1e21_V_per_m2": -2.51, "asymmetry": 0.0}, "Si2": {"Vzz_1e21_V_per_m2": -0.88, "asymmetry": 0.0}}}, "structure": {"cell": {"a": 8.39}, "sites": [["Ir", "12e", 0.3385, 0, 0], ["Si", "12d", 0.25, 0, 0.5], ["Si", "16f", 0.1684, 0.1684, 0.1684]], "relaxed_in": "r²SCAN", "starting_structure": "a guess, made by putting other elements into another crystal's structure, and relaxing or resizing it with learned potentials"}, "ground_state": {"method": "r²SCAN", "program": "dft", "energy_above_hull_meV_per_atom": 60, "magnetic_order": "none"}, "notes_on_the_results": {"notes": ["Among the atoms of Ir, Vzz lies along 3 different directions.", "By Löwdin's projections in the DFT code, Ir's d orbitals hold 8.02 electrons, and dxy + dx²−y² − (dxz + dyz)/2 − dz² is −0.06, with z along the axis of Vzz. These counts move charge from anions to cations, so they compare only between sites with like neighbours, and to about 0.03 electron. A positive imbalance makes Vzz more positive, but uneven p orbitals, which aren't counted, often outweigh it.", "The gradient at Ir is less sure than the known error says."]}, "run_times": {"this_property": ["r²SCAN single point with electric field gradients (20 atoms, 5×5×5 k-mesh): 29 s on 4 vCPUs (Intel Xeon).", "r²SCAN single point (20 atoms, 5×5×5 k-mesh): 9 s on 4 vCPUs (AMD EPYC).", "Together these used 2.5 vCPU-minutes."]}}